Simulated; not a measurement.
{"formula": "Sr2PbPuO6", "space_group": "P2_1/c", "property": "electric field gradients and quadrupole couplings", "method": {"name": "r²SCAN+U (U = 1 eV on Pu)", "program": "dft", "known_error": "In our tests on 74 crystals, none a known magnet or with a U, 83 quadrupole couplings lay typically 10% from the measured ones, but small ones can be far off, and in four salts with nearly degenerate d orbitals Fe's Mössbauer splittings were mostly 1.6 to 3 times too large."}, "notes": ["The gradients are for atoms at rest. Vzz is the tensor's principal value of largest size. A coupling is the size of eQVzz/h, for the isotope's tabulated quadrupole moment Q (Stone, IAEA, INDC(NDS)-0833, 2021). A site's number counts its element's sites in the structure's order.", "Spin–orbit coupling is left out, which can move the gradients at and beside Pb and Pu. In our tests it moved some heavy elements' by next to nothing, and Bi's in Bi₂Se₃ by over half.", "We haven't compared a gradient at Pb with measurement, so the known error doesn't cover it.", "The gradients are those of the magnetic state, whose order, uneven filling of the orbitals or slight distortion can give a site a gradient or an asymmetry that the structure's symmetry forbids. Where it makes a site's atoms differ, the largest is given. An NQR line leaves out the hyperfine field of that order, which would split it.", "The remaining notes are on the crystal's structure and ground state.", "With spin–orbit coupling a gap in r²SCAN+U is usually too narrow, so it needn't be nearer the real one than the gap without.", "r²SCAN+U can choose the wrong magnetic order, or give one to a crystal that really has none."], "caution": "Some of these results are doubtful; see the notes after them.", "structure": {"cell": {"a": 5.99, "b": 6.247, "c": 10.429, "beta": 124.73}, "sites": [["Sr", "4e", 0.2306, 0.0534, 0.7448], ["Pb", "2a", 0, 0, 0], ["Pu", "2d", 0.5, 0, 0.5], ["O", "4e", 0.1702, 0.1739, 0.4526], ["O", "4e", 0.2514, 0.7263, 0.4256], ["O", "4e", 0.3919, 0.06, 0.2745]], "relaxed_in": "r²SCAN+U (U = 1 eV on Pu)", "starting_structure": "a calculated one from the Alexandria database"}, "values": {"sites": {"Sr": {"Vzz_1e21_V_per_m2": -6.01, "asymmetry": 0.79, "isotope": "87Sr", "quadrupole_coupling_size_MHz": 44.4, "highest_NQR_line_MHz": 7.0}, "Pb": {"Vzz_1e21_V_per_m2": 6.54, "asymmetry": 0.98}, "Pu": {"Vzz_1e21_V_per_m2": null}, "O1": {"Vzz_1e21_V_per_m2": 4.83, "asymmetry": 0.45, "Vzz_axis": "at 12° to its shortest bond (to Pu)", "isotope": "17O", "quadrupole_coupling_size_MHz": 2.99, "highest_NQR_line_MHz": 0.866}, "O2": {"Vzz_1e21_V_per_m2": 4.06, "asymmetry": 0.18, "Vzz_axis": "at 15° to its shortest bond (to Pu)", "isotope": "17O", "quadrupole_coupling_size_MHz": 2.52, "highest_NQR_line_MHz": 0.75}, "O3": {"Vzz_1e21_V_per_m2": 4.73, "asymmetry": 0.51, "Vzz_axis": "at 23° to its shortest bond (to Pu)", "isotope": "17O", "quadrupole_coupling_size_MHz": 2.93, "highest_NQR_line_MHz": 0.839}}}, "ground_state": {"method": "r²SCAN+U", "program": "dft", "energy_above_hull_meV_per_atom": 79, "magnetic_order": "antiferromagnetic"}, "notes_on_the_results": {"notes": ["In 10²¹ V/m², Vzz comes out as +8.42 (asymmetry 0.64) at Pu. That isn't given as a value, since the f shell may be partly filled, and this calculation can't be relied on for which of its orbitals are filled.", "By Löwdin's projections, O1's p orbital along the axis of Vzz holds 1.49 electrons, and the two across it 1.65 each on average; O2's p orbital along the axis of Vzz holds 1.52 electrons, and the two across it 1.66 each on average; O3's p orbital along the axis of Vzz holds 1.51 electrons, and the two across it 1.66 each on average. These counts move charge from anions to cations, so they compare only between sites with like neighbours, and to about 0.03 electron. In our tests an imbalance of under 0.2 electron followed the gradient poorly.", "Where the asymmetry is near 1, Vzz's sign and axis say little.", "The remaining notes are on the crystal's structure and ground state.", "The ground state's moments on plutonium are the spins alone, without the orbital moments that spin–orbit coupling brings. The real moments on plutonium, and their order, may be quite different, or they may vanish.", "The electrons with a U may settle in several states, and this is the lowest that a search found in this cell.", "The ground state's band edges weren't searched for again with spin–orbit coupling, so its gap with that may be too wide."]}, "run_times": {"this_property": ["r²SCAN+U single point with electric field gradients (40 atoms, 60 k-points, spin-polarised): 1.8 min on 16 vCPUs (Intel Xeon).", "r²SCAN+U single point (40 atoms, 60 k-points, spin-polarised): 1.9 min on 16 vCPUs (Intel Xeon).", "Together these used 59 vCPU-minutes."]}}